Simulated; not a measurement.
{"step": "Mo(CH2CHCH2)* + O* → Mo* + CH2CH(CH2)O*", "face": "Mo(321)", "about": "Part of a network of reactions for the thermal atomic layer deposition of Mo on itself. The slab was cut from the crystal at rev-vdW-DF2's lattice (a = 3.149 Å), and is 8.2 Å thick, with its lowest 45% of atoms held. It has narrow (110) terraces, between close-packed steps. In rev-vdW-DF2's tests of this slab with Cl, CO and an adatom, a finer k-mesh than the energies' moved an energy of adsorption by up to 0.02 eV (0.9%), a wider cell (where the site was the same) by 0.010 eV (0.5%), and more held layers by 0.007 eV (0.4%), where the percentages are of those energies' mean size.", "method": "Plane-wave PAW DFT in our DFT code. rev-vdW-DF2 made the structures and vibrations, from starts that learned potentials proposed, and r²SCAN+rVV10, optB88-vdW and RPBE are single points on those structures. optB88-vdW is close kin to rev-vdW-DF2, so their agreement shows little, and RPBE has no dispersion, so it binds large fragments too weakly. A star marks what is adsorbed. Each fragment is alone in its cell on a clean face, where a film that grows is crowded and rough. Energies are electronic, with no zero-point energy unless they say so. The slab is Mo66, with its lowest 30 atoms held, in a cell of 1.11 nm² by 25 Å, with a dipole correction. Its k-mesh is 2×2 shifted for structures and 3×3 for energies, which are extrapolated from a Gaussian smearing of 0.2 eV. Each energy had a search for lower electronic states. rev-vdW-DF2's also tested for a magnet, and the other methods have spin only where it found one. Wavenumbers are with the slab held still, so by the reduced mass the stretch of a bond to one of its atoms is too low, by up to about half where that atom is much the lighter. Reactants and products are each at their lowest found, and apart, from runs that aren't among those timed here. Atoms count as bonded within 1.22 times the sum of their covalent radii plus 0.1 Å, and hollows of different stacking aren't told apart.", "search": "The learned potential PET-MAD began 64 scans, and refined the lowest, which it also tried at 24 other places. Another learned potential climbed from 32 copies of the lowest tops. DFT tried 4 of the lowest paths, and a lower one may exist. Moves between sites and conformers are taken to be faster than the step. One calculator jumped between all these structures, which is the likely cause of any warning on its trajectory's energy.", "known_errors": ["Against 15 barriers of small molecules on Ru, Rh, Ir and NiAl, derived from measurements (three are those of functionals that match molecular beams, one of them RPBE), the mean absolute error was 0.41 eV (46% of the mean size) in rev-vdW-DF2, 0.50 (55%) in r²SCAN+rVV10, 0.35 (39%) in optB88-vdW and 0.16 (18%) in RPBE. On average rev-vdW-DF2 put the 7 from the gas 0.56 eV (77%) too low, the 5 splittings on the surface 0.29 eV (31%) too low and the 3 recombinations 0.28 eV (22%) too high. In rev-vdW-DF2, 29 differences between them of over 0.2 eV (0.87 on average) were 58% off, and 86% had the right sign. So rev-vdW-DF2 missed our pass mark (0.2 eV and 25%, with differences under 50% off and 85% right in sign). RPBE met it. Trends between faces are barely tested. No measured case had a halogen, a precursor or a large ligand, or was on Mo or a silicide.", "In all 26 whole reactions that were checked against tabulated enthalpies (of metal halides, carbonyls and RuO₄), all four methods put the way from the gaseous precursor to the film too far uphill, by a mean 1.6 to 1.9 eV a molecule (47% to 57% of the mean size). Their spread doesn't show this error, and how it's shared among the steps is unknown.", "A random 162 steps were searched again on PET-MAD alone, about three times as hard and from another seed. In rev-vdW-DF2 its top was over 0.1 eV lower (about 14% of a typical barrier) in 24, and that much higher in 11. Only 10 of the lower ones were converged saddles that lead to the products, and those were at most 0.5 eV lower.", "As a test of the program alone, VASP made r²SCAN+rVV10 single points on the same structures for 1099 steps of smaller fragments without spin. Its barriers differed from our DFT code's by a mean 0.004 eV (0.6% of their mean size), and by at most 0.03."], "outcome": "The top is a saddle that was converged on DFT's forces, with a negative curvature along its mode. DFT relaxations from its two sides gave the structures before and after it. Those could stop at 0.05 eV/Å, so either may be a shelf and no true minimum. It's the highest point of a path of several stages, not all of which DFT followed.", "top_above_the_reactants_eV": {"rev-vdW-DF2": 2.66, "r²SCAN+rVV10": 2.86, "optB88-vdW": 2.61, "RPBE": 2.82, "range": "0.25 eV, 9% of their mean size (0.25 eV without RPBE)"}, "reaction_energy_eV": {"rev-vdW-DF2": 1.62, "r²SCAN+rVV10": 1.72, "optB88-vdW": 1.62, "RPBE": 1.67, "range": "0.10 eV, 6% of their mean size (0.10 eV without RPBE)", "signs": "agree"}, "rates": {"about": "By transition-state theory, at kT/h over the highest in free energy of the top and the two sides, with no tunnelling, diffusion or count of equivalent paths. Where two fragments meet, a constant is per site, and is to be multiplied by both coverages. The adsorbate's atoms vibrate harmonically on a rigid slab, with imaginary modes and those under 50 cm⁻¹ raised to that, which understates the entropy of what is loosely bound.", "°C": [200, 300, 400], "forward": {"rev-vdW-DF2_zero_point_change_to_the_top_eV": -0.02, "rev-vdW-DF2_prefactor_over_the_top_at_300_°C_per_s": "1.5e+13", "log10_rate_constant_per_s": {"rev-vdW-DF2": [-15.0, -10.0, -6.5], "r²SCAN+rVV10": [-17.1, -11.8, -8.1], "optB88-vdW": [-14.4, -9.6, -6.2], "RPBE": [-16.7, -11.5, -7.8], "range": [2.7, 2.2, 1.9], "range_without_RPBE": [2.7, 2.2, 1.9]}}, "backward": {"rev-vdW-DF2_zero_point_change_to_the_top_eV": -0.05, "rev-vdW-DF2_prefactor_over_the_top_at_300_°C_per_s": "1.9e+13", "log10_rate_constant_per_s": {"rev-vdW-DF2": [2.8, 4.7, 6.0], "r²SCAN+rVV10": [1.7, 3.8, 5.2], "optB88-vdW": [3.3, 5.1, 6.4], "RPBE": [1.5, 3.6, 5.1], "range": [1.8, 1.5, 1.3], "range_without_RPBE": [1.6, 1.3, 1.2]}}}, "in_rev-vdW-DF2": {"apart": {"Mo(CH2CHCH2)*": "Mo to 6 Mo; C to 2 Mo (×2); C to 1 Mo", "O*": "O to 3 Mo", "Mo*": "Mo to 6 Mo", "CH2CH(CH2)O*": "C to 2 Mo (×2); C to 1 Mo; O to 2 Mo"}, "along_the_path": {"before": {"eV_against_the_top_on_the_structures_mesh": -1.95, "parting_Mo1–C2_Å": 2.55, "forming_C5–O10_Å": 3.04, "bonded": "Mo to 6 Mo; C to 1 Mo (×2); C to 2 Mo; O to 3 Mo"}, "top": {"eV_against_the_top_on_the_structures_mesh": 0.0, "parting_Mo1–C2_Å": 3.16, "forming_C5–O10_Å": 1.78, "bonded": "Mo to 6 Mo; C to 1 Mo; C to 3 Mo; H to 1 Mo; O to 3 Mo"}, "after": {"eV_against_the_top_on_the_structures_mesh": -0.68, "parting_Mo1–C2_Å": 2.47, "forming_C5–O10_Å": 1.48, "bonded": "Mo to 6 Mo; C to 1 Mo (×2); C to 2 Mo; O to 3 Mo"}}, "at_the_top": {"bonds_to_the_slab_Å": {"Mo1–Mo(s)": [2.39, 2.57, 2.75, 2.75, 3.01, 3.03], "C2–Mo(s)": [2.27], "C7–Mo(s)": [2.45, 2.58, 2.59], "H9–Mo(s)": [2.14], "O10–Mo(s)": [2.04, 2.15, 2.2]}, "own_bonds_Å": {"C2–C5": 1.48, "C5–C7": 1.49, "C5–O10": 1.78}, "bader_charge_e": -1.58, "bader_charges_e": {"Mo1": -0.08, "C2": -0.29, "C5": 0.18, "C7": -0.43, "O10": -1.03}, "work_function_eV": {"clean": 4.45, "with_it": 3.93}, "d_band_centre_of_the_bonded_atoms_when_clean_eV": -0.2, "largest_move_of_a_slab_atom_Å": 0.31, "wavenumbers_cm-1": "453i 80 89 115 126 189 217 276 313 358 425 456 559 580 584 883 890 965 983 1052 1102 1127 1278 1371 1393 2553 2898 2924 2974 2992", "structure_Å": "Mo1 0.00 0.00 0.73; C2 -2.46 -1.15 2.34; H3 -3.03 -0.45 2.97; H4 -1.47 -1.33 2.80; C5 -3.17 -2.42 2.07; H6 -3.99 -2.75 2.73; C7 -2.35 -3.49 1.44; H8 -2.64 -4.51 1.74; H9 -1.29 -3.37 1.83; O10 -4.27 -1.78 0.82; Mo(s) -0.73 0.25 -1.53; Mo(s) 1.36 -1.62 -1.43; Mo(s) 2.24 0.76 -0.67; Mo(s) 0.24 2.65 -0.69; Mo(s) -2.68 -0.37 0.22; Mo(s) -0.68 -2.38 0.04; Mo(s) -3.68 -2.99 -0.72; Mo(s) -1.77 -4.83 -0.70; Mo(s) -5.63 -1.05 -0.67"}}, "run_times": ["a search for a fragment's poses with the learned potential PET-MAD (75 atoms): 855 s on 16 vCPUs (Intel Xeon).", "a search for a step's saddles with the learned potential PET-MAD (76 atoms): 3,587 s on 16 vCPUs (AMD EPYC).", "rev-vdW-DF2 search for a saddle and its ends in our DFT code, with the learned potential PET-MAD choosing the steps, 2 runs (76 atoms): 814 to 4,114 s each on 16 vCPUs (Intel Xeon).", "rev-vdW-DF2 relaxation of a slab in our DFT code (66 atoms): 29 s on 16 vCPUs (AMD EPYC).", "rev-vdW-DF2 single point on a slab in our DFT code, with a search for lower electronic states, 3 runs (66 to 76 atoms): 16 to 475 s each on 16 vCPUs (AMD EPYC, Intel Xeon).", "r²SCAN+rVV10 single point on a slab in our DFT code, with a search for lower electronic states, 2 runs (66 to 76 atoms): 117 to 157 s each on 16 vCPUs (AMD EPYC).", "optB88-vdW single point on a slab in our DFT code, with a search for lower electronic states, 2 runs (66 to 76 atoms): 36 to 67 s each on 16 vCPUs (AMD EPYC).", "RPBE single point on a slab in our DFT code, with a search for lower electronic states, 2 runs (66 to 76 atoms): 34 to 50 s each on 16 vCPUs (AMD EPYC).", "searches for saddles and their ends with a learned potential, and not DFT (76 atoms): 27 s on one shared H100.", "rev-vdW-DF2 force constants of an adsorbate by finite differences in our DFT code, 2 runs (76 atoms): 821 to 1,307 s each on 16 vCPUs (Intel Xeon)."]}